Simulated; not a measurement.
{"formula": "Sr2P7I", "space_group": "P2_13", "property": "refractive index and optical absorption", "method": {"name": "r²SCAN+rVV10 by independent particles, moved to HSE06's gap, without excitons, local fields, phonons or spin–orbit coupling", "program": "dft", "known_error": "In our tests on 54 crystals with direct gaps over 1.2 eV, it missed the refractive index measured below the gap by 3% on average, while Abbe numbers were about a quarter too high, and absorption near the edge was often only half the measured."}, "notes": ["If p, d or f levels of I form a band edge, spin–orbit coupling mixes them, which can brighten a weak or forbidden transition, though not one that parity forbids.", "The onsets share the error of HSE06's gap. In our tests on 150 semiconductors to which it gave 1 to 4 eV, HSE06 missed the measured gap by 0.3 eV on average, and was up to about 1 eV too narrow in ionic ones.", "Coordinates of k are in the reciprocal axes of the conventional cell.", "The remaining notes are on the crystal's structure and ground state.", "The gap in r²SCAN+rVV10 is typically 20 to 30% too narrow, by our tests."], "caution": "The crystal's structure or ground state is in some doubt; see the notes after the results.", "values": {"refractive_index_at_long_wavelengths": 2.72, "electronic_permittivity": 7.42, "refractive_index_at_589_nm": 2.98, "abbe_number": 7.4, "onset_of_direct_absorption_at_1_per_μm_eV": 2.85, "onset_above_band_gap_eV": 0.06, "onset_of_direct_absorption_at_10_per_μm_eV": 3.04, "direct_absorption_at_589_nm_per_μm": 0, "efficiency_of_an_ideal_solar_cell_0.5_μm_thick_by_direct_absorption_percent": 6.5}, "structure": {"cell": {"a": 9.95}, "sites": [["Sr", "4a", 0.0982, 0.0982, 0.0982], ["Sr", "4a", 0.8454, 0.8454, 0.8454], ["P", "4a", 0.2796, 0.2796, 0.2796], ["P", "12b", 0.0294, 0.6433, 0.0424], ["P", "12b", 0.0363, 0.6431, 0.6894], ["I", "4a", 0.6508, 0.6508, 0.6508]], "relaxed_in": "r²SCAN+rVV10", "starting_structure": "a calculated one from the Materials Project"}, "ground_state": {"method": "r²SCAN+rVV10", "program": "dft", "energy_above_hull_meV_per_atom": 0, "magnetic_order": "none"}, "notes_on_the_results": {"notes": ["Every transition is moved up by 0.46 eV, which makes the least direct gap 2.81 eV, as in HSE06. The band gap in HSE06 is 2.78 eV, and without phonons nothing is absorbed between the two.", "The transition across r²SCAN+rVV10's least direct gap, at a point near k = (0.22, 0, 0), is weak: its Kane energy 2|p|²/m is 0.04 eV, as a mean over polarisations. The first transition at that point whose mean Kane energy is 1 eV or more lies 0.49 eV higher.", "Up to 10 eV, the mean ε₂, smoothed, has peaks of 8.7 at 3.6 eV and 13 at 5.6 eV.", "Sunlight (AM1.5G) offers 3.2 mA/cm² above the band gap of 2.78 eV, of which a film 500 nm thick on a mirror, with no reflection at its front, absorbs 2.8. With only the radiative loss of a perfect absorber with that gap, a film's efficiency would be 6.5%.", "The remaining notes are on the crystal's structure and ground state.", "Learned potentials relaxed some other structures of this formula and put them higher, and DFT didn't calculate them, so one may still be lower."]}, "run_times": {"this_property": ["HSE06 single point with band energies (40 atoms, 3×3×3 k-mesh, bands at 5 k-points): 2.0 min on 32 vCPUs (AMD EPYC).", "r²SCAN+rVV10 single point with independent-particle optics, 2 runs (40 atoms, 3×3×3 k-mesh): 43 s (1 k-point for the optics, 109 empty bands) and 9.3 min (219 empty bands) on 16 vCPUs (AMD EPYC).", "Together these used 3.7 vCPU-hours."]}}